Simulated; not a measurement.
{"material": "amorphous Si₅₆Ge₂₄Na₁₅B₅ oxide", "family": "silicate glasses and oxynitrides", "design": {"base": "Si", "second": "Na", "second_percent": 15, "third": "B", "third_percent": 5, "fourth": "Ge", "fourth_percent": 24, "nitrogen": 0}, "nominal_atomic_percent": {"B": 1.82, "Ge": 8.73, "Na": 5.45, "O": 63.64, "Si": 20.36}, "method": "One cell of this glass, which learned potentials quenched from the melt and DFT then relaxed. One cell's values scatter about the glass's. Springs kept the hot anions from pairing. So fast a quench leaves more disorder than a real glass has, and the composition may really crystallise or unmix. VASP then calculated the cells in r²SCAN+rVV10 at one k-point, without spin. A cell counts as relaxed if no force is over 0.15 eV/Å. A learned potential proposes how the ions follow a strain or a field, and directions in which it slides are pinned. That can leave one cell's modulus a fifth too high. The moduli are Voigt's averages, an upper bound. Neighbours are counted within 1.32 times the cation's usual distance to its three nearest anions, and their means are over the cations. The mean bond length averages each kind of bond's median. The formation energy is from the elements' crystals and molecules, whose runs had their own cutoff and k-meshes, with no correction. The electrons' responses are plain r²SCAN's. The spectrum is of independent electrons on a finer mesh, with the empty bands raised by HSE06's shift. Tauc's line is fitted where α is 30,000 to 200,000 per cm, and no gap is given where it ends well below the cells' lowest transitions. The index is at 633 nm, from ε∞ in a finite field, with that spectrum's dispersion.", "check_against_measurements": {"summary": "Against measurements on dense films and bulk glasses of oxides and oxynitrides, this method's mean error, and its root-mean-square error in a change, were: density 1% low and 5% (45 cases); Young's modulus 18% low and 21% (29 cases); index 1% high and 3% (34 cases); dielectric constant κ 3% low and 37% (76 cases); Tauc gap 13% low and 23% (31 cases, and 1 with no value). Over amorphous materials of all sorts, they were 1% high and 2% for 50 bond lengths, and 1% high and 13% for 53 coordination numbers. No formation energy or thermal conductivity was compared.", "properties": {"density": {"bar": "met", "least_change_taken_as_resolved": "12%"}, "Young's modulus": {"bar": "missed, with an error in a change of 21% (23% among films), against a bar of 11% and 64% for predicting no change", "least_change_taken_as_resolved": "26%"}, "refractive index": {"bar": "missed, with an error in a change of 4.1% among films, against a bar of 3.5% and 19% for predicting no change", "least_change_taken_as_resolved": "7%"}, "dielectric constant κ": {"bar": "missed, with an error in a change of 37% (45% among films), against a bar of 15% and 90% for predicting no change", "least_change_taken_as_resolved": "57%"}, "Tauc gap": {"bar": "missed, with an error in a change of 23%, against a bar of 9% and 39% for predicting no change", "least_change_taken_as_resolved": "26%"}, "mean bond length": {"bar": "missed, with an error in a change of 2.7% among films, against a bar of 2% and 22% for predicting no change", "least_change_taken_as_resolved": "4%"}, "mean coordination number": {"bar": "missed, with an error in a change of 13% (15% among films), against a bar of 10% and 69% for predicting no change", "least_change_taken_as_resolved": "17%"}}}, "atoms_in_the_cell": {"B": 3, "Ge": 8, "Na": 5, "O": 63, "Si": 20}, "density_g_per_cm3": 2.68, "youngs_modulus_gpa": 43.907, "mean_coordination": 4.222, "mean_bond_length_angstrom": 1.822, "formation_energy_ev_per_atom": -2.58, "static_dielectric_constant": 5.297, "refractive_index": 1.52, "tauc_gap_ev": 5.772, "bulk_modulus_gpa": 26.26, "shear_modulus_gpa": 17.975, "electronic_dielectric_constant": 2.28, "hse06_gap_between_levels_at_gamma_ev": 5.108, "failures": [], "structure_from_the_learned_potential": {"cubic_cell_side_angstrom": 11.313, "positions_angstrom": {"B": [[4.324, 3.625, 3.399], [6.215, 5.089, 2.777], [8.266, 4.742, 4.111]], "Ge": [[11.036, 0.465, 1.328], [9.612, 2.045, 6.345], [0.54, 5.584, 0.058], [0.901, 9.627, 3.117], [2.292, 4.499, 8.957], [9.388, 2.321, 3.358], [9.27, 8.313, 2.756], [6.216, 7.821, 10.359]], "Na": [[4.071, 8.898, 5.779], [1.901, 1.267, 4.351], [1.276, 0.397, 9.369], [7.707, 4.486, 10.013], [2.757, 7.778, 9.007]], "O": [[0.848, 9.714, 4.844], [3.515, 6.908, 1.048], [2.516, 6.038, 3.255], [7.621, 1.764, 11.021], [3.96, 4.354, 0.334], [3.165, 3.657, 4.14], [9.395, 7.857, 4.398], [4.774, 8.93, 9.626], [0.37, 10.383, 7.341], [9.262, 9.951, 6.316], [7.753, 6.727, 10.854], [5.24, 4.241, 7.077], [3.567, 5.818, 5.636], [11.063, 10.484, 11.247], [3.463, 5.783, 8.267], [10.169, 8.045, 10.65], [5.051, 1.913, 11.304], [8.527, 3.204, 7.085], [9.397, 3.983, 3.957], [10.929, 8.035, 6.486], [6.155, 2.658, 9.052], [6.755, 11.268, 1.35], [5.321, 4.519, 3.661], [10.134, 5.533, 10.971], [10.65, 9.307, 2.423], [5.212, 6.363, 10.469], [5.982, 0.031, 9.707], [6.108, 8.75, 0.542], [8.382, 9.732, 11.229], [9.277, 0.326, 1.403], [1.265, 3.242, 9.827], [7.935, 2.277, 2.328], [5.592, 6.831, 6.961], [9.687, 10.039, 9.009], [2.218, 8.569, 2.68], [3.594, 3.254, 8.919], [0.112, 1.635, 0.07], [5.246, 10.381, 7.293], [8.137, 7.66, 6.531], [9.016, 1.407, 4.842], [7.879, 5.143, 5.352], [1.31, 4.432, 7.521], [7.801, 9.201, 2.522], [7.537, 5.118, 3.028], [7.792, 5.574, 7.919], [10.2, 5.168, 6.677], [4.457, 2.729, 2.379], [3.5, 11.213, 8.644], [10.904, 1.816, 2.719], [0.89, 6.837, 1.233], [4.687, 1.702, 7.056], [9.771, 0.878, 7.604], [1.663, 5.836, 10.045], [2.562, 2.156, 0.634], [3.137, 11.266, 5.777], [7.037, 8.048, 8.813], [9.309, 6.978, 1.668], [5.8, 5.661, 1.622], [2.237, 8.482, 6.904], [1.131, 11.167, 2.309], [1.031, 4.93, 5.043], [11.185, 2.781, 6.051], [0.846, 4.119, 0.957]], "Si": [[7.257, 9.737, 1.088], [1.191, 2.815, 0.058], [2.264, 7.078, 2.054], [7.898, 1.112, 1.196], [8.624, 4.786, 6.75], [4.019, 2.796, 0.82], [4.021, 0.214, 7.026], [7.099, 7.046, 7.572], [10.08, 10.608, 7.561], [9.442, 8.37, 5.925], [9.264, 6.881, 0.039], [4.44, 5.658, 7.001], [9.868, 9.641, 10.572], [4.897, 2.968, 8.021], [0.903, 9.1, 6.392], [0.26, 4.352, 6.348], [4.605, 5.831, 0.55], [6.197, 1.537, 10.242], [4.928, 10.357, 8.928], [2.556, 5.134, 4.576]]}}, "structure_relaxed_by_dft": {"cubic_cell_side_angstrom": 11.25, "positions_angstrom": {"B": [[4.269, 3.536, 3.414], [6.148, 5.051, 2.777], [8.222, 4.745, 4.082]], "Ge": [[10.992, 0.437, 1.317], [9.548, 2.034, 6.303], [0.517, 5.538, 0.067], [0.907, 9.58, 3.134], [2.279, 4.484, 8.888], [9.359, 2.328, 3.327], [9.217, 8.263, 2.766], [6.158, 7.772, 10.318]], "Na": [[4.057, 8.902, 5.635], [1.771, 1.313, 4.315], [1.311, 0.46, 9.282], [7.77, 4.374, 9.95], [2.732, 7.754, 9.017]], "O": [[0.832, 9.713, 4.858], [3.442, 6.904, 0.965], [2.575, 5.921, 3.163], [7.622, 1.742, 10.934], [3.896, 4.313, 0.345], [3.13, 3.595, 4.199], [9.389, 7.768, 4.396], [4.735, 8.887, 9.578], [0.396, 10.332, 7.366], [9.255, 9.902, 6.269], [7.675, 6.663, 10.802], [5.216, 4.252, 7.013], [3.549, 5.83, 5.58], [11.021, 10.38, 11.198], [3.44, 5.783, 8.223], [10.114, 7.951, 10.566], [5.068, 1.916, 0.0], [8.456, 3.189, 7.05], [9.36, 3.988, 3.937], [10.928, 7.985, 6.485], [6.151, 2.672, 8.99], [6.709, 11.213, 1.349], [5.306, 4.391, 3.647], [10.04, 5.446, 10.928], [10.586, 9.281, 2.44], [5.163, 6.303, 10.392], [5.967, 0.033, 9.619], [6.046, 8.688, 0.58], [8.342, 9.625, 11.217], [9.229, 0.303, 1.426], [1.224, 3.222, 9.725], [7.901, 2.296, 2.295], [5.57, 6.839, 6.922], [9.598, 9.975, 8.973], [2.205, 8.475, 2.748], [3.591, 3.243, 8.868], [0.061, 1.616, 0.04], [5.216, 10.315, 7.21], [8.14, 7.621, 6.534], [8.96, 1.392, 4.795], [7.831, 5.144, 5.327], [1.361, 4.389, 7.408], [7.738, 9.154, 2.569], [7.477, 5.121, 3.009], [7.731, 5.551, 7.911], [10.138, 5.154, 6.675], [4.322, 2.651, 2.379], [3.485, 11.175, 8.565], [10.884, 1.801, 2.71], [0.839, 6.788, 1.262], [4.701, 1.706, 6.991], [9.739, 0.891, 7.582], [1.621, 5.812, 9.978], [2.537, 2.075, 0.534], [3.108, 11.244, 5.694], [7.011, 8.047, 8.792], [9.246, 6.94, 1.665], [5.683, 5.667, 1.664], [2.3, 8.469, 6.884], [1.172, 11.093, 2.288], [0.993, 4.971, 4.974], [11.115, 2.782, 5.976], [0.863, 4.068, 0.951]], "Si": [[7.199, 9.672, 1.122], [1.163, 2.775, 0.016], [2.24, 7.02, 2.037], [7.866, 1.107, 1.188], [8.558, 4.775, 6.73], [3.971, 2.745, 0.801], [4.006, 0.231, 6.944], [7.069, 7.036, 7.556], [10.034, 10.555, 7.544], [9.443, 8.312, 5.914], [9.188, 6.814, 0.04], [4.414, 5.672, 6.951], [9.815, 9.551, 10.522], [4.892, 2.975, 7.956], [0.947, 9.074, 6.398], [0.255, 4.354, 6.284], [4.537, 5.796, 0.537], [6.188, 1.534, 10.164], [4.9, 10.299, 8.846], [2.54, 5.104, 4.543]]}}, "run_times": ["melt and quench on the learned potential PET-MAD-S 1.6 (with VASP's single points, to correct its pressure), 6 runs (97 to 104 atoms): 7,620 to 10,595 s each on 4 vCPUs (AMD EPYC).", "r²SCAN+rVV10 relaxation in VASP, 6 runs (97 to 104 atoms): 597 to 5,063 s each on 16 vCPUs (AMD EPYC).", "r²SCAN response to a field in VASP, 4 runs (99 to 104 atoms): 1,673 to 2,521 s each on 16 vCPUs (AMD EPYC).", "r²SCAN response to a field in VASP (again, by damped steps, as the Born charges had missed their sum rule), 4 runs (99 to 104 atoms): 2,055 to 2,753 s each on 16 vCPUs (AMD EPYC).", "r²SCAN+rVV10 force constants in VASP, 4 runs (99 to 104 atoms): 987 to 1,375 s each on 16 vCPUs (AMD EPYC).", "r²SCAN+rVV10 elastic constants in VASP, 6 runs (97 to 104 atoms): 1,480 to 3,343 s each on 16 vCPUs (AMD EPYC).", "HSE06 levels in VASP, 4 runs (99 to 104 atoms): 143 to 246 s each on 16 vCPUs (AMD EPYC).", "r²SCAN optical spectrum in VASP, 4 runs (99 to 104 atoms): 625 to 1,127 s each on 16 vCPUs (AMD EPYC, Intel Xeon)."]}